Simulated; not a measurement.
{"formula": "BiCrO4", "space_group": "P2/c", "property": "relaxed structure and formation energy", "method": {"name": "r²SCAN+U+rVV10 (U = 1 eV on Cr)", "program": "dft", "known_error": "On oxides and halides with a U in our tests, it missed measured formation enthalpies by 0.03 eV per atom and volumes by 2% on average. Its competing phases and elements may have used any of our builds. Put on one zero, their energies agreed within 0.13 meV per atom in nine of ten, but about one magnetic run in fifty ended in another state."}, "notes": ["A learned potential took the relaxation's first steps, and DFT finished it. No distortion of lower symmetry was looked for, except any that an order of spins or orbitals brings, so the crystal may be unstable against one.", "The values with spin–orbit coupling rest on a further run, with no atom moved and the spins started along c. All the others leave it out. In our tests on four compounds of Pb, formation energies lay 0.12 eV per atom below measured enthalpies on average without the coupling, and 0.03 below with it.", "The hull is built from a list of measured and predicted phases of these elements, in the same method. Most of those were relaxed by a learned potential and then loosely by DFT, which in a few left the potential's cell as it was.", "The energies of the metals with a U, and of O₂, F₂ and Cl₂, each have a shift that is fitted to measured formation enthalpies.", "A label such as Bi1 counts that element's sites, in the structure's order.", "The formation energy is relative to rhombohedral Bi, Cr's fitted energy and O₂'s fitted energy.", "r²SCAN+U+rVV10 can choose the wrong magnetic order, or give one to a crystal that really has none."], "caution": "Some of these results are doubtful; see the notes after them.", "structure": {"cell": {"a": 5.94, "b": 10.721, "c": 5.922, "beta": 113.45}, "sites": [["Bi", "2e", 0, 0.1063, 0.25], ["Bi", "2f", 0.5, 0.3463, 0.25], ["Cr", "2e", 0, 0.6232, 0.25], ["Cr", "2f", 0.5, 0.8755, 0.25], ["O", "4g", 0.086, 0.2896, 0.0039], ["O", "4g", 0.2251, 0.0381, 0.6587], ["O", "4g", 0.2408, 0.4607, 0.7899], ["O", "4g", 0.4191, 0.2096, 0.4736]], "relaxed_in": "r²SCAN+U+rVV10 (U = 1 eV on Cr)", "before_relaxation": {"source": "a calculated one from the Alexandria database", "space_group": "P2/c", "cell": {"a": 6.08, "b": 10.885, "c": 6.089, "beta": 114.5}, "sites": [["Bi", "2e", 0, 0.1045, 0.25], ["Bi", "2f", 0.5, 0.3427, 0.25], ["Cr", "2e", 0, 0.6226, 0.25], ["Cr", "2f", 0.5, 0.8751, 0.25], ["O", "4g", 0.0891, 0.2894, 0.0024], ["O", "4g", 0.224, 0.0378, 0.6558], ["O", "4g", 0.2394, 0.4614, 0.7906], ["O", "4g", 0.4138, 0.209, 0.4706]]}}, "values": {"formation_energy_eV_per_atom": -1.63, "energy_above_hull_meV_per_atom": 59, "band_gap_eV": 0.0, "states_at_fermi_level_per_eV_per_atom": 0.06, "unenhanced_sommerfeld_coefficient_mJ_per_K2_per_mol_of_atoms": 0.14, "density_g_per_cm3": 6.24, "volume_Å3_per_atom": 14.42, "magnetic_order": "ferromagnetic", "kind_of_order_is_decided_in_this_method": false, "net_moment_μB_per_formula_unit": 1.0, "formation_energy_with_spin_orbit_eV_per_atom": -1.545, "band_gap_with_spin_orbit_eV": 0.0, "states_at_fermi_level_with_spin_orbit_per_eV_per_atom": 0.05, "dimensions_of_bonding": 3, "is_polar": false, "nearest_neighbours_Å": {"Cr–O": 1.63, "Bi–O": 2.15}, "neighbours": {"Bi1": "8 O at 2.25 to 2.62 Å", "Bi2": "8 O at 2.15 to 2.82 Å", "Cr1": "4 O (2 at 1.63 and 2 at 1.67 Å) [CrO₄ tetrahedron, angles 104 to 113°]", "Cr2": "4 O (2 at 1.76 and 2 at 1.77 Å) [CrO₄ tetrahedron, angles 96 to 118°]", "O1 and O2": "1 Cr at 1.67 to 1.76 Å and 2 Bi at 2.25 to 2.62 Å", "O3": "1 Cr at 1.63 Å and 2 Bi at 2.65 and 2.82 Å", "O4": "1 Cr at 1.77 Å and 2 Bi at 2.15 and 2.56 Å"}, "shortest_distances_of_other_pairs_Å": {"Bi–Cr": 3.26, "Bi–Bi": 3.74, "Cr–Cr": 3.97}, "lowest_mixture_of_other_formulas": [{"formula": "Bi6Cr2O15", "space_group": "Ccc2", "share_of_atoms": 0.575, "formation_energy_eV_per_atom": -1.553, "structure_is_from": "the Materials Project"}, {"formula": "CrO2", "space_group": "P4_2/mnm", "share_of_atoms": 0.25, "formation_energy_eV_per_atom": -2.087, "structure_is_from": "the Materials Project"}, {"formula": "Bi2Cr4O15", "space_group": "P-1", "share_of_atoms": 0.175, "formation_energy_eV_per_atom": -1.564}], "energy_above_that_mixture_meV_per_atom": 59}, "notes_on_the_results": {"notes": ["The states at the Fermi level are averaged over about 0.1 eV. Its bands overlap so little that this average may be what gives it most of them, so they and the Sommerfeld coefficient are only rough.", "Another state ties with parallel spins, which are shown by convention.", "Through its 8 O, each Bi shares edges with 4 Bi and 2 Cr, and corners with 4 Cr. Through its 4 O, each Cr shares edges with 2 Bi, and corners with 4 Bi.", "Another structure of this formula, one built by analogy with a form of BiVO₄, in space group I4_1/a, lies 7 meV per atom below the crystal. That structure has a formation energy of −1.638 eV per atom and 12.5 Å³ per atom, and is listed with 12 atoms in its primitive cell. On its own mesh of k-points, that structure's gap is zero in r²SCAN+U+rVV10 (a full calculation may find another magnetic order, and a gap that differs by about 1 eV).", "The magnetic order is undecided, since the lowest states are too close to rank with confidence.", "The gap depends on the order: in r²SCAN+U+rVV10 and on the same k-points, another state, with opposed spins and no net moment, has a gap of 0.51 eV.", "Occupations of the d shells' natural orbitals, out of 1 for each spin, with U = 1 eV on Cr: Cr1, majority 0.45 × 3, 0.43 × 2 and minority 0.45, 0.44, 0.43, 0.42, 0.41; Cr2, majority 0.96, 0.95, 0.37 × 2, 0.35 and minority 0.31, 0.30, 0.27, 0.19 × 2.", "The electrons with a U may settle in several states, and this is the lowest that a search found in this cell.", "It has no gap, as the valence and conduction bands overlap, by at least 0.13 eV.", "With spin–orbit coupling it has no gap, as the valence and conduction bands, of both spins together, overlap by at least 0.08 eV. Without it there is none, as they overlap by at least 0.13 eV. The two overlaps come from different k-points, so a change in them needn't all be the coupling's.", "The crystal comes out as a metal with its U, which suits insulators: a U favours moments, and an order of charges or orbitals that would open a gap can be missed."]}, "run_times": {"relaxation_and_ground_state": ["The learned potential PET-OMat, first guess at the structure, which DFT may not use (24 atoms): 12 s on 4 vCPUs (AMD EPYC).", "r²SCAN+U+rVV10 single point, 28 runs: from 9 s (24 atoms, 90 k-points, light settings) to 61 s (48 atoms, 54 k-points, spin-polarised, light settings) on 16 vCPUs, summing to 14 min.", "r²SCAN+U+rVV10 single point, 4 runs (24 atoms, 18 k-points, spin-polarised, light settings): 22 to 42 s each on 4 vCPUs (AMD EPYC), summing to 2.1 min.", "r²SCAN+U+rVV10 search for the lowest filling of the orbitals, 2 runs (24 atoms, 10 k-points, spin-polarised, light settings): 31 s to 1.7 min each on 4 vCPUs (AMD EPYC).", "r²SCAN+U+rVV10 relaxation, 5 runs (spin-polarised): from 60 s (24 atoms, 280 k-points, 2 steps) to 3.3 min (48 atoms, 45 k-points, 11 steps) on 16 vCPUs (AMD EPYC), summing to 9.3 min.", "r²SCAN+U+rVV10 single point with band energies, 3 runs (24 atoms, 288 k-points, spin-polarised): from 39 s (bands at 7 k-points) to 79 s (bands at 210 k-points) on 16 vCPUs (AMD EPYC), summing to 2.9 min.", "r²SCAN+U+rVV10 single point with density of states (24 atoms, 60 k-points, 480-point k-mesh for the density of states, spin-polarised): 49 s on 16 vCPUs (AMD EPYC).", "r²SCAN+U+rVV10+SOC single point with density of states (24 atoms, 60 k-points, 480-point k-mesh for the density of states): 9.5 min on 16 vCPUs (AMD EPYC).", "r²SCAN+U+rVV10+SOC single point with band energies (24 atoms, 60 k-points, bands at 17 k-points): 5.4 min on 16 vCPUs (AMD EPYC).", "Together these used 12 vCPU-hours."]}}